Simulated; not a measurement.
{"formula": "Zr4Rh7Ge6", "space_group": "Im-3m", "property": "orbital make-up of the electronic states", "method": {"name": "r²SCAN, with Löwdin's projections of the states", "program": "our DFT code", "known_error": "In our tests on 61 crystals, our DFT code and VASP agreed within 0.05 eV on a centre and 1 point on a share nine times in ten, but another choice of orbitals often changes a share by 10 to 60% of itself, and typically moves a centre by 0.1 eV, or by 0.3 for an early metal's d and 0.7 for a metal's p."}, "notes": ["Our DFT code projects the states on free atoms' orbitals, made orthogonal by Löwdin's method, and our own script averages over energy, so counts and shares are approximate.", "A shell's centre is the mean energy of the middle 80% of its filled states, over all its element's atoms, and its marks are the means around their 10% and 90% points. Its count includes its share of the bonds, so a formally empty shell has one too.", "Energies are from the Fermi level, and states are counted down to −12 eV, or −17 for Zr 4d, Ge 4s and Ge 4p. A shell may have gaps between its marks, so its centre is a mean and needn't be a level. Weight in a distant band can pull a mark far out, and the centre too.", "Densities of states are of both spins, and are converged to about 5%, except beside narrow peaks and in dips. Those at the Fermi level are averaged over about 0.1 eV, so beside a steep edge they take in its tail.", "The rest of the states lies in shells that aren't named, such as most elements' outer s, or in no orbital, as between the atoms. Most metals' empty p shells aren't projected on, so their neighbours' counts and shares take in part of that weight."], "values": {"filled_shells": {"Zr 4d": {"electrons_per_atom": 2.9, "centre_eV": -3.14, "lower_mark_eV": -6.9, "upper_mark_eV": -0.7}, "Rh 4d": {"electrons_per_atom": 8.3, "centre_eV": -3.37, "lower_mark_eV": -5.4, "upper_mark_eV": -1.5}, "Ge 4s": {"electrons_per_atom": 1.3, "centre_eV": -9.78, "lower_mark_eV": -11.1, "upper_mark_eV": -5.2}, "Ge 4p": {"electrons_per_atom": 2.9, "centre_eV": -4.04, "lower_mark_eV": -6.4, "upper_mark_eV": -1.4}}, "states_at_the_fermi_level_per_eV_per_atom": 0.31, "mean_states_per_eV_per_atom_in_ranges_from_the_fermi_level": {"−1.5 to 0 eV": 0.41, "−0.3 to 0 eV": 0.18, "0 to 0.3 eV": 0.48, "0 to 1.5 eV": 0.62}, "shares_at_the_fermi_level_percent": {"Rh 4d": 51, "Zr 4d": 31, "Ge 4p": 11, "Ge 4s": 5, "the rest": 2}, "states_at_the_fermi_level_per_eV_per_atom_of_its_element": {"Zr 4d": 0.41, "Rh 4d": 0.38, "Ge 4s": 0.047, "Ge 4p": 0.093}}, "structure": {"cell": {"a": 8.153}, "sites": [["Zr", "8c", 0.25, 0.25, 0.25], ["Rh", "2a", 0, 0, 0], ["Rh", "12d", 0.25, 0, 0.5], ["Ge", "12e", 0.3156, 0, 0]], "relaxed_in": "r²SCAN", "starting_structure": "a calculated one from the Alexandria database"}, "ground_state": {"method": "r²SCAN", "program": "our DFT code", "energy_above_hull_meV_per_atom": 0, "magnetic_order": "none"}, "notes_on_the_results": {"notes": ["Within 1.5 eV of the Fermi level the density of states, per eV and atom and averaged over about 0.1 eV, is highest (1.20) at +0.75 eV. It stays above half of that from +0.28 to +0.97 eV. Within 1.5 eV of the Fermi level it is lowest (0.11) at −0.30 eV."]}, "run_times": {"this_property": ["Our DFT code, r²SCAN single point with density of states (17 atoms, 6×6×6 k-mesh, 12×12×12 k-mesh for the density of states): 21 s on 16 vCPUs (Intel Xeon)."]}}